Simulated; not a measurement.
{"series": "Wet etching by HF, with 2 further water molecules: Si–OSiH₃, with OH or F on the centre", "what_changes": "the number of F groups on the centre", "about": "These values are gathered from the members' own records, and the series may have further members that aren't given here. A pair of members is compared in the methods that have both. The methods disagree on it if two put it in opposite orders, each by more than any stated margin, and it's otherwise too close to tell if one is within that margin. Signs are counted likewise. A percentage is null where the mean size is within the margin. Agreement between methods doesn't show that they're right.", "quantities": [{"quantity": "the free-energy barrier at 25 °C, in kJ/mol, as the largest rise from the separate reactants, their complex or an intermediate", "methods_and_checks": ["Each cluster is a free molecule, whose name gives the bond that breaks after a dash, or as atoms 1 and 2 of its SMILES, and one step's rate isn't a film's etch rate. The functionals' values are def2-TZVPD single points by PySCF 2.15.1, in SMD water unless another continuum is named, on B3LYP-D4's structures, which a learned potential proposed, and with B3LYP-D4's vibrations. Any CCSD(T) is Psi4 1.11's DLPNO, with MP2's correction to the basis limit and ωB97M-V's solvation. The separate reactants are the cluster alone, and the etchant with its waters, each at 1 mol/L but for water, which is pure. Every method's barrier is along the path whose top is the lowest found by ωB97M-V, though it may start from a minimum beside that path, and every method's highest free energy is on that same path, which needn't be the lowest by the other methods. These calculations missed their check against measurements. ωB97M-V's barriers are 13 kJ/mol (17%) off on average for molecules in water, and order 49 of 53 clearly different pairs rightly, but its differences are about as far off as the measured ones are large. Against films' etch rates it's 27 kJ/mol (30%) off for Si, Ge and their compounds, and 44 (54%) too low for metals' oxides. It orders only 24 of 35 clear pairs of films rightly, and wrongly makes nitride faster than silica in dilute HF, and Ge slower than Si in H₂O₂."], "members": [{"member": "Si(OH)₃–OSiH₃", "note": "Associative.", "ωB97M-V": 62.0, "PBE0-D3(BJ)": 63.3, "r²SCAN-D4": 52.0, "LC-ωPBE-D3(BJ)": 67.0, "CCSD(T)": 72.3, "ωB97M-V in C-PCM": 72.8}, {"member": "Si(OH)₂F–OSiH₃", "note": "Associative.", "ωB97M-V": 46.2, "PBE0-D3(BJ)": 48.3, "r²SCAN-D4": 36.8, "LC-ωPBE-D3(BJ)": 50.9, "CCSD(T)": 58.1, "ωB97M-V in C-PCM": 56.6}, {"member": "Si(OH)F₂–OSiH₃", "note": "Associative.", "ωB97M-V": 35.4, "PBE0-D3(BJ)": 38.8, "r²SCAN-D4": 29.1, "LC-ωPBE-D3(BJ)": 41.3, "CCSD(T)": 47.7, "ωB97M-V in C-PCM": 47.9}, {"member": "SiF₃–OSiH₃", "note": "Associative.", "ωB97M-V": 42.5, "PBE0-D3(BJ)": 53.2, "r²SCAN-D4": 37.2, "LC-ωPBE-D3(BJ)": 49.5, "CCSD(T)": 58.5, "ωB97M-V in C-PCM": 59.1}], "agreement": {"margin": 4.0, "all methods": {"on_each_member's_sign": {"agree": 4, "disagree": 0}, "on_each_pair's_order": {"agree": 5, "disagree": 0, "too_close_to_tell": 1}}, "PBE0-D3(BJ) against ωB97M-V": {"on_each_member's_sign": {"agree": 4, "disagree": 0}, "on_each_pair's_order": {"agree": 5, "disagree": 0, "too_close_to_tell": 1}, "mean_difference": 4.37, "mean_absolute_difference_as_percent_of_the_mean_size": 9.4, "mean_absolute_difference_in_changes_between_members_as_percent_of_their_mean_size": 35.3}, "r²SCAN-D4 against ωB97M-V": {"on_each_member's_sign": {"agree": 4, "disagree": 0}, "on_each_pair's_order": {"agree": 5, "disagree": 0, "too_close_to_tell": 1}, "mean_difference": -7.75, "mean_absolute_difference_as_percent_of_the_mean_size": 16.7, "mean_absolute_difference_in_changes_between_members_as_percent_of_their_mean_size": 20.6}, "LC-ωPBE-D3(BJ) against ωB97M-V": {"on_each_member's_sign": {"agree": 4, "disagree": 0}, "on_each_pair's_order": {"agree": 5, "disagree": 0, "too_close_to_tell": 1}, "mean_difference": 5.65, "mean_absolute_difference_as_percent_of_the_mean_size": 12.1, "mean_absolute_difference_in_changes_between_members_as_percent_of_their_mean_size": 9.3}, "CCSD(T) against ωB97M-V": {"on_each_member's_sign": {"agree": 4, "disagree": 0}, "on_each_pair's_order": {"agree": 5, "disagree": 0, "too_close_to_tell": 1}, "mean_difference": 12.6, "mean_absolute_difference_as_percent_of_the_mean_size": 27.1, "mean_absolute_difference_in_changes_between_members_as_percent_of_their_mean_size": 21.0}, "ωB97M-V in C-PCM against ωB97M-V": {"on_each_member's_sign": {"agree": 4, "disagree": 0}, "on_each_pair's_order": {"agree": 5, "disagree": 0, "too_close_to_tell": 1}, "mean_difference": 12.6, "mean_absolute_difference_as_percent_of_the_mean_size": 27.0, "mean_absolute_difference_in_changes_between_members_as_percent_of_their_mean_size": 24.3}}}, {"quantity": "the path's highest free energy above the separate reactants at 25 °C, in kJ/mol", "methods_and_checks": ["Each cluster is a free molecule, whose name gives the bond that breaks after a dash, or as atoms 1 and 2 of its SMILES, and one step's rate isn't a film's etch rate. The functionals' values are def2-TZVPD single points by PySCF 2.15.1, in SMD water unless another continuum is named, on B3LYP-D4's structures, which a learned potential proposed, and with B3LYP-D4's vibrations. Any CCSD(T) is Psi4 1.11's DLPNO, with MP2's correction to the basis limit and ωB97M-V's solvation. The separate reactants are the cluster alone, and the etchant with its waters, each at 1 mol/L but for water, which is pure. Every method's barrier is along the path whose top is the lowest found by ωB97M-V, though it may start from a minimum beside that path, and every method's highest free energy is on that same path, which needn't be the lowest by the other methods. These calculations missed their check against measurements. ωB97M-V's barriers are 13 kJ/mol (17%) off on average for molecules in water, and order 49 of 53 clearly different pairs rightly, but its differences are about as far off as the measured ones are large. Against films' etch rates it's 27 kJ/mol (30%) off for Si, Ge and their compounds, and 44 (54%) too low for metals' oxides. It orders only 24 of 35 clear pairs of films rightly, and wrongly makes nitride faster than silica in dilute HF, and Ge slower than Si in H₂O₂."], "members": [{"member": "Si(OH)₃–OSiH₃", "ωB97M-V": 62.0, "PBE0-D3(BJ)": 63.3, "r²SCAN-D4": 52.0, "LC-ωPBE-D3(BJ)": 67.0, "CCSD(T)": 72.3, "ωB97M-V in C-PCM": 72.8}, {"member": "Si(OH)₂F–OSiH₃", "ωB97M-V": 46.2, "PBE0-D3(BJ)": 48.3, "r²SCAN-D4": 36.8, "LC-ωPBE-D3(BJ)": 50.9, "CCSD(T)": 58.1, "ωB97M-V in C-PCM": 56.6}, {"member": "Si(OH)F₂–OSiH₃", "ωB97M-V": 35.4, "PBE0-D3(BJ)": 38.8, "r²SCAN-D4": 29.1, "LC-ωPBE-D3(BJ)": 41.3, "CCSD(T)": 47.7, "ωB97M-V in C-PCM": 47.9}, {"member": "SiF₃–OSiH₃", "ωB97M-V": 42.5, "PBE0-D3(BJ)": 53.2, "r²SCAN-D4": 37.2, "LC-ωPBE-D3(BJ)": 49.5, "CCSD(T)": 58.5, "ωB97M-V in C-PCM": 59.1}], "agreement": {"margin": 4.0, "all methods": {"on_each_member's_sign": {"agree": 4, "disagree": 0}, "on_each_pair's_order": {"agree": 5, "disagree": 0, "too_close_to_tell": 1}}, "PBE0-D3(BJ) against ωB97M-V": {"on_each_member's_sign": {"agree": 4, "disagree": 0}, "on_each_pair's_order": {"agree": 5, "disagree": 0, "too_close_to_tell": 1}, "mean_difference": 4.37, "mean_absolute_difference_as_percent_of_the_mean_size": 9.4, "mean_absolute_difference_in_changes_between_members_as_percent_of_their_mean_size": 35.3}, "r²SCAN-D4 against ωB97M-V": {"on_each_member's_sign": {"agree": 4, "disagree": 0}, "on_each_pair's_order": {"agree": 5, "disagree": 0, "too_close_to_tell": 1}, "mean_difference": -7.75, "mean_absolute_difference_as_percent_of_the_mean_size": 16.7, "mean_absolute_difference_in_changes_between_members_as_percent_of_their_mean_size": 20.6}, "LC-ωPBE-D3(BJ) against ωB97M-V": {"on_each_member's_sign": {"agree": 4, "disagree": 0}, "on_each_pair's_order": {"agree": 5, "disagree": 0, "too_close_to_tell": 1}, "mean_difference": 5.65, "mean_absolute_difference_as_percent_of_the_mean_size": 12.1, "mean_absolute_difference_in_changes_between_members_as_percent_of_their_mean_size": 9.3}, "CCSD(T) against ωB97M-V": {"on_each_member's_sign": {"agree": 4, "disagree": 0}, "on_each_pair's_order": {"agree": 5, "disagree": 0, "too_close_to_tell": 1}, "mean_difference": 12.6, "mean_absolute_difference_as_percent_of_the_mean_size": 27.1, "mean_absolute_difference_in_changes_between_members_as_percent_of_their_mean_size": 21.0}, "ωB97M-V in C-PCM against ωB97M-V": {"on_each_member's_sign": {"agree": 4, "disagree": 0}, "on_each_pair's_order": {"agree": 5, "disagree": 0, "too_close_to_tell": 1}, "mean_difference": 12.6, "mean_absolute_difference_as_percent_of_the_mean_size": 27.0, "mean_absolute_difference_in_changes_between_members_as_percent_of_their_mean_size": 24.3}}}, {"quantity": "the free energy of the whole reaction with the neutral reagent, between separate molecules with no explicit water at 25 °C, in kJ/mol", "methods_and_checks": ["Each cluster is a free molecule, whose name gives the bond that breaks after a dash, or as atoms 1 and 2 of its SMILES, and one step's rate isn't a film's etch rate. The functionals' values are def2-TZVPD single points by PySCF 2.15.1, in SMD water unless another continuum is named, on B3LYP-D4's structures, which a learned potential proposed, and with B3LYP-D4's vibrations. Any CCSD(T) is Psi4 1.11's DLPNO, with MP2's correction to the basis limit and ωB97M-V's solvation. The separate reactants are the cluster alone, and the etchant with its waters, each at 1 mol/L but for water, which is pure.", "Against eight measured equilibria, ωB97M-V's net reactions are 28 kJ/mol (109%) too favourable for the four in which HF replaces a borate's OH, and 6 (47%) off on average for the rest.", "Against the NBS tables (Wagman et al., J. Phys. Chem. Ref. Data 11, Suppl. 2, 1982), ωB97M-V in SMD hydrates a lone HF 14 kJ/mol (43%) too weakly, and a water 4 kJ/mol (16%) too strongly, which by itself makes the side with HF too high."], "members": [{"member": "Si(OH)₃–OSiH₃", "ωB97M-V": -29.5, "PBE0-D3(BJ)": -27.8, "r²SCAN-D4": -32.4, "LC-ωPBE-D3(BJ)": -26.5, "CCSD(T)": -28.0, "ωB97M-V in C-PCM": -26.4}, {"member": "Si(OH)₂F–OSiH₃", "ωB97M-V": -25.3, "PBE0-D3(BJ)": -23.9, "r²SCAN-D4": -28.9, "LC-ωPBE-D3(BJ)": -22.0, "CCSD(T)": -24.2, "ωB97M-V in C-PCM": -21.9}, {"member": "Si(OH)F₂–OSiH₃", "ωB97M-V": -18.7, "PBE0-D3(BJ)": -17.5, "r²SCAN-D4": -22.7, "LC-ωPBE-D3(BJ)": -14.8, "CCSD(T)": -18.5, "ωB97M-V in C-PCM": -15.3}, {"member": "SiF₃–OSiH₃", "ωB97M-V": -10.3, "PBE0-D3(BJ)": -9.0, "r²SCAN-D4": -14.7, "LC-ωPBE-D3(BJ)": -5.9, "CCSD(T)": -10.4, "ωB97M-V in C-PCM": -7.1}], "agreement": {"margin": 4.0, "all methods": {"on_each_member's_sign": {"agree": 4, "disagree": 0}, "on_each_pair's_order": {"agree": 5, "disagree": 0, "too_close_to_tell": 1}}, "PBE0-D3(BJ) against ωB97M-V": {"on_each_member's_sign": {"agree": 4, "disagree": 0}, "on_each_pair's_order": {"agree": 5, "disagree": 0, "too_close_to_tell": 1}, "mean_difference": 1.4, "mean_absolute_difference_as_percent_of_the_mean_size": 6.7, "mean_absolute_difference_in_changes_between_members_as_percent_of_their_mean_size": 2.5}, "r²SCAN-D4 against ωB97M-V": {"on_each_member's_sign": {"agree": 4, "disagree": 0}, "on_each_pair's_order": {"agree": 5, "disagree": 0, "too_close_to_tell": 1}, "mean_difference": -3.72, "mean_absolute_difference_as_percent_of_the_mean_size": 17.8, "mean_absolute_difference_in_changes_between_members_as_percent_of_their_mean_size": 7.6}, "LC-ωPBE-D3(BJ) against ωB97M-V": {"on_each_member's_sign": {"agree": 4, "disagree": 0}, "on_each_pair's_order": {"agree": 6, "disagree": 0}, "mean_difference": 3.65, "mean_absolute_difference_as_percent_of_the_mean_size": 17.4, "mean_absolute_difference_in_changes_between_members_as_percent_of_their_mean_size": 7.5}, "CCSD(T) against ωB97M-V": {"on_each_member's_sign": {"agree": 4, "disagree": 0}, "on_each_pair's_order": {"agree": 5, "disagree": 0, "too_close_to_tell": 1}, "mean_difference": 0.675, "mean_absolute_difference_as_percent_of_the_mean_size": 3.5, "mean_absolute_difference_in_changes_between_members_as_percent_of_their_mean_size": 8.9}, "ωB97M-V in C-PCM against ωB97M-V": {"on_each_member's_sign": {"agree": 4, "disagree": 0}, "on_each_pair's_order": {"agree": 6, "disagree": 0}, "mean_difference": 3.28, "mean_absolute_difference_as_percent_of_the_mean_size": 15.6, "mean_absolute_difference_in_changes_between_members_as_percent_of_their_mean_size": 1.7}}}]}